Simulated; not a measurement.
{"formula": "CaGe4O9", "space_group": "C2", "property": "spin–orbit splittings at the band edges", "method": {"name": "r²SCAN with spin–orbit coupling", "program": "dft", "known_error": "In our tests on 11 semiconductors with no atom heavier than tellurium, r²SCAN's split-off energies were typically 5% under the measured ones (in Carrier and Wei, arXiv:cond-mat/0403409), while its gaps are usually too narrow, and its spin splittings have had only one test against measurement (Sakano et al., arXiv:1205.3005)."}, "notes": ["The bands, and so the gap, were made self-consistent with spin–orbit coupling, with no atom moved.", "Coordinates of k are in the reciprocal axes of the conventional cell.", "The remaining notes are on the crystal's structure and ground state.", "The gap in r²SCAN is typically 20 to 30% too narrow, by our tests."], "structure": {"cell": {"a": 7.209, "b": 11.119, "c": 4.715, "beta": 116.14}, "sites": [["Ca", "2a", 0, 0, 0], ["Ge", "2a", 0, 0.6866, 0], ["Ge", "2b", 0, 0.5106, 0.5], ["Ge", "4c", 0.2249, 0.2861, 0.3173], ["O", "2a", 0, 0.2296, 0], ["O", "4c", 0.1052, 0.8169, 0.8468], ["O", "4c", 0.1441, 0.5719, 0.8755], ["O", "4c", 0.2016, 0.4212, 0.4917], ["O", "4c", 0.2218, 0.6732, 0.4023]], "relaxed_in": "r²SCAN", "starting_structure": "a calculated one from the Open Quantum Materials Database"}, "values": {"r²SCAN_gap_without_the_coupling_eV": 3.99, "r²SCAN_gap_with_the_coupling_eV": 3.99, "valence_top_at": "near k = (0.46, 0, 0.31)", "conduction_bottom_at": "Γ", "valence_spin_splitting_meV": 4, "conduction_spin_splitting_meV": 0, "conduction_spin_splitting_coefficient_α_eV_Å": "under 0.05"}, "ground_state": {"method": "r²SCAN", "program": "dft", "energy_above_hull_meV_per_atom": 27, "magnetic_order": "none"}, "notes_on_the_results": {"notes": ["Without the coupling, neither edge is a threefold level that lies clear of the other bands, so no split-off energy is given.", "Spins at the valence edge: the band's two branches lie 4.0 meV apart. The edge is a valley away from the k-points at which time reversal makes them meet, so it has no Rashba coefficient.", "Spins at the conduction edge: the band's two branches lie within 1 meV of each other. Near Γ they have no splitting that is linear in k, or one with a coefficient under 0.05 eV Å."]}, "run_times": {"this_property": ["r²SCAN+SOC single point with band energies (14 atoms, 60 k-points, with a search for the band edges): 5.6 min on 16 vCPUs (Intel Xeon)."]}}